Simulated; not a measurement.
{"formula": "K3Sc(BO3)2", "space_group": "P-3m1", "property": "effective masses", "method": {"name": "r²SCAN without spin–orbit coupling or phonons, as the bare bands' conductivity masses, averaged over each edge's carriers at 300 K", "program": "The DFT code and BoltzTraP2 26.3.1", "known_error": "In our tests against HSE06 with spin–orbit coupling, r²SCAN's mean masses were 8% off for the electrons of 12 semiconductors and 13% off for the holes of nine, which were mostly too light."}, "notes": ["A carrier's mass is the harmonic mean over directions.", "The distance to the next band is the least at one k-point, among the states within 0.1 eV of the edge.", "Values are capped at 50 mₑ. A heavier mass is only rough, and the interpolation's noise can make it far too light.", "The remaining notes are on the crystal's structure and ground state.", "The gap in r²SCAN is typically 20 to 30% too narrow, by our tests."], "structure": {"cell": {"a": 5.372, "c": 6.667}, "sites": [["K", "1a", 0, 0, 0], ["K", "2d", "1/3", "2/3", 0.2574], ["Sc", "1b", 0, 0, 0.5], ["B", "2d", "1/3", "2/3", 0.6889], ["O", "6i", 0.1846, 0.8154, 0.6891]], "relaxed_in": "r²SCAN", "starting_structure": "a calculated one from the Alexandria database"}, "values": {"electron_mass_mₑ": 0.67, "electron_masses_by_direction_mₑ": {"in the ab plane": 0.84, "along c": 0.48}, "electron_density_of_states_mass_mₑ": 0.69, "effective_density_of_conduction_states_at_300_K_per_cm3": 1.4e+19, "conduction_bottom_at": "Γ", "distance_to_the_next_conduction_band_eV": 1.07, "hole_mass_mₑ": 1.8, "hole_masses_by_direction_mₑ": {"in the ab plane": 1.2, "along c": "over 50"}, "hole_density_of_states_mass_mₑ": 3.5, "effective_density_of_valence_states_at_300_K_per_cm3": 1.6e+20, "valence_top_at": "Γ", "distance_to_the_next_valence_band_eV": 0.28}, "ground_state": {"method": "r²SCAN", "program": "dft", "energy_above_hull_meV_per_atom": 0, "magnetic_order": "none"}, "notes_on_the_results": {"notes": ["Holes, whose edge lies at Γ: 1.20 mₑ in the ab plane and 430 along c, with a harmonic mean of 1.80. Their density-of-states mass, with all bands and valleys, is 3.48 mₑ. At the edge's own wavevector, the next band lies 0.29 eV lower. Among the states within 0.1 eV of the edge, that vertical distance falls to about 0.28 eV."]}, "run_times": {"this_property": ["r²SCAN single point with band energies (12 atoms, 72 k-points, bands at 50 k-points): 7 s on 4 vCPUs (Intel Xeon).", "r²SCAN single point with band energies, 4 runs (12 atoms, 72 k-points): from 6 s (bands at 150 k-points) to 11 s (bands at 320 k-points) on 16 vCPUs, summing to 32 s.", "BoltzTraP2, band interpolation and Boltzmann transport (12 atoms, 3 bands, 285 irreducible k-points): 5 s on 4 vCPUs (AMD EPYC).", "Together these used 9.3 vCPU-minutes."]}}